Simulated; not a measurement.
{"formula": "VTe4", "space_group": "P4/mcc", "property": "band gap", "method": {"name": "HSE06, without phonons or spin–orbit coupling", "program": "dft", "known_error": "In our tests on 44 magnetic insulators of 3d metals, HSE06 missed the measured gap, mostly an edge of absorption, by 0.7 eV on average, and was usually too wide."}, "notes": ["Whether the gap is direct is judged in the zone of the magnetic cell, which is twice as large as the crystal's primitive cell and folds its bands.", "HSE06 can open a false gap in a magnetic chalcogenide, pnictide or intermetallic compound of V, Cr, Fe, Co or Ni that is really a metal, or make a real gap far too wide: in one of our tests three times the measured one.", "HSE06 with spin–orbit coupling isn't set up here for magnets.", "Spin–orbit coupling, which is left out, may change this gap.", "The remaining notes are on the crystal's structure and ground state.", "r²SCAN+rVV10 can choose the wrong magnetic order, or give one to a crystal that really has none."], "caution": "The crystal's structure or ground state is in some doubt; see the notes after the results.", "structure": {"cell": {"a": 6.391, "c": 7.184}, "sites": [["V", "2a", 0, 0, 0.25], ["Te", "8m", 0.1408, 0.3173, 0]], "relaxed_in": "r²SCAN+rVV10", "starting_structure": "a calculated one, made by putting other elements into a structure from the Materials Project or the Crystallography Open Database and relaxing it with the learned potential PET-OMat"}, "values": {"band_gap_eV": 0.24, "gap_type": "indirect", "least_direct_gap_eV": 0.64, "band_gap_with_spin_orbit_eV": null}, "ground_state": {"method": "r²SCAN+rVV10", "program": "dft", "energy_above_hull_meV_per_atom": 86, "band_gap_eV": 0.25, "band_gap_with_spin_orbit_eV": 0.27, "magnetic_order": "antiferromagnetic"}, "notes_on_the_results": {"notes": ["The remaining notes are on the crystal's structure and ground state.", "Learned potentials relaxed some other structures of this formula and put them higher, and DFT didn't calculate them, so one may still be lower.", "Calculated moments can open a gap as narrow as this crystal's in one that is really a metal, as r²SCAN's do in TaSe₂, though a real gap may also be wider."]}, "run_times": {"this_property": ["HSE06 single point with band energies, 3 runs (20 atoms, 3×3×3 k-mesh, spin-polarised): from 92 s (bands at 9 k-points) to 3.0 min (bands at 26 k-points) on 32 vCPUs (AMD EPYC), summing to 7.0 min.", "PBEsol+U single point, 6 runs (20 atoms, 4 k-points, spin-polarised): 6 to 18 s each on 4 vCPUs, summing to 61 s.", "PBEsol+U search for the lowest filling of the orbitals (20 atoms, 4 k-points, spin-polarised, light settings): 42 s on 4 vCPUs (Intel Xeon 6975P-C).", "HSE06 single point with band energies (20 atoms, 3×3×3 k-mesh, bands at 9 k-points, spin-polarised): 8.7 min on 32 vCPUs (AMD EPYC).", "Together these used 8.5 vCPU-hours."]}}